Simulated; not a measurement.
{"formula": "Ca2Sc3Ge4", "space_group": "Pnma", "property": "relaxed structure and formation energy", "method": {"name": "r²SCAN", "program": "dft", "known_error": "On alloys and other crystals with few anions or none in our tests, it missed measured formation enthalpies by 0.05 eV per atom and volumes by 1.5% on average. Its competing phases and elements may have used any of our builds. Put on one zero, their energies agreed within 0.13 meV per atom in nine of ten, but about one magnetic run in fifty ended in another state."}, "notes": ["A learned potential took the relaxation's first steps, and DFT finished it. No distortion of lower symmetry was looked for, except any that an order of spins or orbitals brings, so the crystal may be unstable against one.", "The hull is built from a list of measured and predicted phases of these elements, in the same method. Most of those were relaxed by a learned potential and then loosely by DFT, which in a few left the potential's cell as it was.", "In our tests the cohesive energies of 22 transition metals missed by 0.4 eV per atom on average, and a compound carries its elements' errors in proportion.", "The states at the Fermi level are averaged over about 0.1 eV.", "A label such as Sc1 counts that element's sites, in the structure's order.", "The formation energy is relative to fcc Ca, hcp Sc (ferromagnetic in r²SCAN, unlike the real metal; the moments lower that metal by about 40 meV per Sc atom) and diamond Ge.", "Our list of phases has no other structure of this formula, so none was compared."], "values": {"formation_energy_eV_per_atom": -0.885, "energy_above_hull_meV_per_atom": 0, "cohesive_energy_eV_per_atom": 4.41, "band_gap_eV": 0.0, "states_at_fermi_level_per_eV_per_atom": 0.47, "unenhanced_sommerfeld_coefficient_mJ_per_K2_per_mol_of_atoms": 1.1, "density_g_per_cm3": 4.3, "volume_Å3_per_atom": 21.69, "magnetic_order": "none", "dimensions_of_bonding": 3, "is_polar": false, "nearest_neighbours_Å": {"Ge–Ge": 2.61, "Sc–Ge": 2.76, "Ca–Ge": 3.0}, "neighbours": {"Ca": "7 Ge at 3.00 to 3.38 Å, 4 Sc at 3.47 to 3.60 Å and 3 Ca (2 at 3.75 and 1 at 3.82 Å)", "Sc1": "6 Ge at 2.80 to 3.03 Å, 4 Sc (2 at 3.28 and 2 at 3.38 Å) and 4 Ca (2 at 3.47 and 2 at 3.53 Å)", "Sc2": "6 Ge at 2.76 to 2.88 Å, 3 Sc (1 at 3.28, 1 at 3.38 and 1 at 3.61 Å) and 2 Ca at 3.56 and 3.60 Å", "Ge1": "1 Ge at 2.71 Å, 4 Sc (1 at 2.80, 2 at 2.88 and 1 at 2.93 Å) and 4 Ca (2 at 3.07 and 2 at 3.09 Å)", "Ge2": "1 Ge at 2.71 Å, 6 Sc (2 at 2.76, 3 at 2.83 and 1 at 3.03 Å) and 2 Ca at 3.25 Å", "Ge3": "1 Ge at 2.61 Å, 4 Sc at 2.78 to 2.99 Å and 4 Ca at 3.00 to 3.38 Å"}, "lowest_mixture_of_other_formulas": [{"formula": "Sc5Ge4", "space_group": "Pnma", "share_of_atoms": 0.6, "formation_energy_eV_per_atom": -0.927, "structure_is_from": "the Materials Project"}, {"formula": "CaGe", "space_group": "Cmcm", "share_of_atoms": 0.267, "formation_energy_eV_per_atom": -0.757, "structure_is_from": "the Materials Project"}, {"formula": "Ca2Ge", "space_group": "Pnma", "share_of_atoms": 0.133, "formation_energy_eV_per_atom": -0.723, "structure_is_from": "the Materials Project"}], "energy_above_that_mixture_meV_per_atom": -31}, "structure": {"cell": {"a": 7.172, "b": 14.337, "c": 7.595}, "sites": [["Ca", "8d", 0.0096, 0.094, 0.178], ["Sc", "4c", 0.3465, 0.25, 0.009], ["Sc", "8d", 0.1792, 0.1242, 0.6679], ["Ge", "4c", 0.2175, 0.25, 0.3744], ["Ge", "4c", 0.48, 0.25, 0.631], ["Ge", "8d", 0.1554, 0.543, 0.4616]], "relaxed_in": "r²SCAN", "before_relaxation": {"source": "a guess, made by putting other elements into another crystal's structure, and relaxing or resizing it with learned potentials", "space_group": "Pnma", "cell": {"a": 7.182, "b": 14.445, "c": 7.553}, "sites": [["Ca", "8d", 0.0103, 0.095, 0.179], ["Sc", "4c", 0.3433, 0.25, 0.005], ["Sc", "8d", 0.1765, 0.1223, 0.6687], ["Ge", "4c", 0.218, 0.25, 0.3768], ["Ge", "4c", 0.476, 0.25, 0.628], ["Ge", "8d", 0.1575, 0.5422, 0.4626]]}}, "notes_on_the_results": {"notes": ["The relaxed crystal is itself among the listed phases, one built by analogy with a form of Gd₂Sc₃Ge₄.", "No lower state came from starting with parallel or opposed spins. The first, coarse run had moments, which died in the relaxation."]}, "run_times": {"relaxation_and_ground_state": ["The learned potential PET-MAD, first guess at the structure, which DFT may not use (36 atoms): 11 s on 4 vCPUs (Intel Xeon).", "r²SCAN single point, 12 runs: from 14 s (36 atoms, 48 k-points, light settings) to 72 s (72 atoms, 24 k-points, spin-polarised, light settings) on 16 vCPUs (Intel Xeon), summing to 8.0 min.", "r²SCAN relaxation, 2 runs (36 atoms, 48 k-points, spin-polarised, 6 steps): 2.1 to 2.3 min each on 16 vCPUs (Intel Xeon).", "r²SCAN single point with band energies (36 atoms, 64 k-points, bands at 84 k-points): 53 s on 16 vCPUs (Intel Xeon).", "Together these used 3.6 vCPU-hours."]}}